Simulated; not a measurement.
{"formula": "C8H2O4F4·2H2O", "space_group": "P2_1/c", "property": "refractive index and optical absorption", "method": {"name": "r²SCAN+rVV10 by independent particles, moved to HSE06's gap, without excitons, local fields, phonons or spin–orbit coupling", "program": "dft", "known_error": "In our tests on three crystals of molecules or rare-gas atoms the refractive index was 6 to 9% too high, partly because their relaxed cells are denser than the measured ones."}, "notes": ["Local fields, which are strong in a molecule or a molecular ion, would lower the index most along its bonds, and can halve the birefringence, though they hardly changed a carbonate's.", "The onsets rest on HSE06's gap, which is too narrow in such crystals, and leave out excitons, which lower a real edge and so take back much of that error, or reverse it. In our two tests, that gap lay 0.3 and 0.4 eV above the measured edge of absorption.", "Coordinates of k are in the reciprocal axes of the conventional cell.", "The remaining notes are on the crystal's structure and ground state.", "In a crystal of molecules, the gap in r²SCAN+rVV10 was typically 35 to 45% narrower than by G₀W₀ in our tests."], "caution": "The crystal's structure or ground state is in some doubt; see the notes after the results.", "values": {"refractive_index_at_long_wavelengths": 1.68, "electronic_permittivity": 2.83, "refractive_index_at_589_nm": 1.73, "refractive_index_at_589_nm_by_polarisation": {"along b": 1.56, "at 30° from c": 1.73, "at 19° from a": 1.87}, "birefringence_at_long_wavelengths": 0.274, "birefringence_at_589_nm": 0.313, "abbe_number": 21, "onset_of_direct_absorption_at_1_per_μm_eV": 4.12, "onset_above_band_gap_eV": 0.11, "onset_of_direct_absorption_at_10_per_μm_eV": 4.16, "direct_absorption_at_589_nm_per_μm": 0, "efficiency_of_an_ideal_solar_cell_0.5_μm_thick_by_direct_absorption_percent": 0.0}, "structure": {"cell": {"a": 8.795, "b": 8.168, "c": 6.436, "beta": 100.37}, "sites": [["C", "4e", 0.0317, 0.0631, 0.2012], ["C", "4e", 0.1207, 0.5212, 0.3817], ["C", "4e", 0.1492, 0.0407, 0.0869], ["C", "4e", 0.2484, 0.5352, 0.2586], ["H", "4e", 0.332, 0.6643, 0.0562], ["H", "4e", 0.4584, 0.2174, 0.9612], ["H", "4e", 0.4781, 0.1312, 0.6138], ["O", "4e", 0.2315, 0.6518, 0.1195], ["O", "4e", 0.3582, 0.06, 0.7896], ["O", "4e", 0.4661, 0.7065, 0.963], ["F", "4e", 0.0707, 0.1251, 0.3951], ["F", "4e", 0.2923, 0.0772, 0.1824]], "relaxed_in": "r²SCAN+rVV10", "starting_structure": "a measured one from the Crystallography Open Database"}, "ground_state": {"method": "r²SCAN+rVV10", "program": "dft", "energy_above_hull_meV_per_atom": 213, "magnetic_order": "none"}, "notes_on_the_results": {"notes": ["Every transition is moved up by 0.89 eV, which makes the least direct gap 4.12 eV, as in HSE06. The band gap in HSE06 is 4.01 eV, and without phonons nothing is absorbed between the two.", "The transition across r²SCAN+rVV10's least direct gap, at a point near k = (0.2, 0, 0.2), is weak: its Kane energy 2|p|²/m is 0.13 eV, as a mean over polarisations. The first transition at that point whose mean Kane energy is 1 eV or more lies 0.80 eV higher. But absorption is strong just above that gap, so the transition across the least direct gap doesn't describe the edge.", "Some polarisation reaches 1 per μm at 4.12 eV, and at 4.28 eV all of them do, a spread of 0.16 eV. The first polarisation lies along b and the last at 30° from a, 90° apart.", "Up to 11 eV, the mean ε₂, smoothed by 0.1 eV, has 7 peaks, of which the lowest in energy and the most prominent are 2.4 at 4.3 eV, 4.2 at 4.9 eV, 2.6 at 6.2 eV and 1.9 at 8.0 eV.", "The remaining notes are on the crystal's structure and ground state.", "The crystal's relaxation moved far from the starting structure.", "Its volume ends 7% smaller and its cell's c ends 12% shorter than in the measured structure from which it began. The calculation leaves out thermal and zero-point expansion."]}, "run_times": {"this_property": ["HSE06 single point with band energies (48 atoms, 12 k-points, bands at 10 k-points): 16 s on 16 vCPUs (AMD EPYC).", "r²SCAN+rVV10 single point with independent-particle optics (48 atoms, 40 k-points, 215 bands, k·p interpolation between the k-points): 64 s on 16 vCPUs (Intel Xeon).", "r²SCAN+rVV10 single point with independent-particle optics (48 atoms, 40 k-points, 1 k-point for the optics, 67 empty bands): 24 s on 16 vCPUs (Intel Xeon).", "Together these used 28 vCPU-minutes."]}}